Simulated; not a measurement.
{"formula": "HfAg", "space_group": "P4/nmm", "property": "relaxed structure and ground state", "method": {"name": "r²SCAN", "program": "dft", "spin_orbit_shift_from": {"band gap": "r²SCAN+SOC", "formation energy": "r²SCAN+SOC"}, "in_general": "The crystal is relaxed with density functional theory in a plane-wave PAW code, using r²SCAN, a meta-GGA functional, with spin. DFT starts from a learned potential's guess (PET-MAD or PET-OMat) where that lies near the starting structure, and from the starting structure too where the guess goes far. A few collinear magnetic orders are tried wherever a moment survives, and the relaxation keeps the starting symmetry unless such an order lowers it. All this is at 0 K, for perfectly ordered crystals, without zero-point energy, spin–orbit coupling, a Hubbard U or long-range dispersion forces.", "caveats": ["In tests, the formation energies of hafnium's oxides and nitrides differed by up to 0.07 eV per atom between programs that used the same functional."]}, "values": {"volume_Å3_per_atom": 19.31, "density_g_per_cm3": 12.31, "formation_energy_eV_per_atom": -0.11, "cohesive_energy_eV_per_atom": 4.73, "band_gap_eV": 0.0, "formation_energy_with_spin_orbit_eV_per_atom": -0.111, "band_gap_with_spin_orbit_eV": 0.0, "magnetic_order": "none"}, "structure": {"origin_choice": 2, "cell": {"a": 3.423, "c": 6.592}, "sites": [["Hf", "2c", 0.25, 0.25, 0.1415], ["Ag", "2c", 0.25, 0.25, 0.6145]], "relaxed_in": "r²SCAN", "starting_structure": "a calculated one from the Materials Project", "before_relaxation": {"space_group": "P4/nmm", "origin_choice": 2, "cell": {"a": 3.422, "c": 6.572}, "sites": [["Hf", "2c", 0.25, 0.25, 0.1415], ["Ag", "2c", 0.25, 0.25, 0.6159]]}}, "notes_on_the_results": {"notes": ["Relaxed HfAg: space group P4/nmm, 4 atoms in the primitive cell, 19.31 Å³ per atom, 12.31 g/cm³", "Neighbours: Hf has 6 Ag (4 at 2.91, 1 at 3.12 and 1 at 3.47 Å) and 8 Hf (4 at 3.06 and 4 at 3.42 Å). Ag has 4 Ag at 2.85 Å and 6 Hf (4 at 2.91, 1 at 3.12 and 1 at 3.47 Å) [4 more Ag at 3.42 Å].", "Formation energy: −0.110 eV per atom, from hcp Hf (space group P6_3/mmc) and fcc Ag (space group Fm-3m).", "Magnetism: no moments. No lower state came from starting with parallel spins.", "Band gap (r²SCAN): none, so it is a metal. The density of states at the Fermi level, averaged over about 0.1 eV, is 0.53 per eV per atom.", "In r²SCAN it is a metal with spin–orbit coupling and without it. The coupling raises the density of states at the Fermi level by 0.01 per eV per atom, to 0.54.", "In r²SCAN the coupling lowers the formation energy by 0.001 eV per atom, to −0.111."]}, "run_times": {"this_calculation": ["r²SCAN single point, 4 runs (4 atoms): from 6 s (400 k-points, light settings) to 11 s (400 k-points, spin-polarised, light settings) on 4 vCPUs (AMD EPYC), summing to 33 s.", "r²SCAN relaxation (4 atoms, 486 k-points, 5 steps): 13 s on 4 vCPUs (AMD EPYC).", "r²SCAN relaxation (4 atoms, 2,700 k-points, 5 steps): 14 s on 16 vCPUs (AMD EPYC).", "r²SCAN single point with band energies (4 atoms, 512 k-points, bands at 270 k-points): 18 s on 4 vCPUs (AMD EPYC).", "r²SCAN single point with density of states (4 atoms, 1,728 k-points): 17 s on 4 vCPUs (AMD EPYC).", "r²SCAN+SOC single point with density of states (4 atoms, 1,728 k-points): 18 s on 16 vCPUs (AMD EPYC).", "Together these used 14 vCPU-minutes."]}}